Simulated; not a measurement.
{"formula": "PrNi", "space_group": "Cmcm", "property": "relaxed structure and ground state", "method": {"name": "r²SCAN+D4", "program": "our DFT code", "in_general": "The crystal is relaxed with density functional theory in our DFT code, a plane-wave PAW code, using r²SCAN+D4, with spin. That is r²SCAN, a meta-GGA functional, with the D4 correction for dispersion forces. DFT starts from a learned potential's guess (PET-MAD or PET-OMat) where that lies near the starting structure, and from the starting structure too where the guess goes far. A few collinear magnetic orders are tried wherever a moment survives, and the relaxation keeps the starting symmetry unless such an order lowers it. All this is at 0 K, for perfectly ordered crystals, without zero-point energy, spin–orbit coupling or a Hubbard U. D4 adds an attraction between pairs of atoms, whose strength goes by their elements, their numbers of neighbours and their estimated charges, and a term for triples. For many elements the pairs' strength can change abruptly with the number of neighbours, which put steps of up to 40 meV per atom in the energies of their measured crystals as we scaled the cells. Such steps turned up with Be, Na, Mg, K, Ca, Cr, Mn, Fe, Co, Ni, Rb, Sr, Tc, Ru, Pd, In, Sn, Cs, Ba, Eu, Re, Os, Tl and Pb, though seldom with some of them. Smaller ones, of up to about 7 meV per atom, also turned up with some of the other elements, most often Mo and W.", "caveats": ["Holding 4f in the core leaves false steps in formation energy. Beyond La's own error against measurement, our sesquioxides in plain r²SCAN are bound too weakly by 0.4 eV for each Pr, 0.25 for Nd and 0.1 for Sm, and too strongly by up to 0.1 for Tb to Er and 0.2 for Tm.", "The steps are smaller in alloys. The energy above competing phases mostly cancels these steps. A frozen 4f shell overstates the lanthanides' contraction. In our r²SCAN tests against measured cells, insulators' volumes were typically 2% too large with Pr or Nd and 1 to 2% too small with Dy to Tm, against 0.5% too large with Y, La or Lu.", "Our PAW files hold the 4f electrons of Pr in the core, as those of a trivalent ion, so its 4f moments and levels are left out unless a method treats that shell by name."]}, "notes": ["Pr is calculated as trivalent, with its 4f electrons held in the core, so their moment and levels are left out. Its PAW file is pslibrary's, regenerated by Quantum ESPRESSO 7.5's atomic code with an added f projector that was set by agreement with VASP.", "Holding 4f in the core leaves false steps in formation energy. Beyond La's own error against measurement, our sesquioxides in plain r²SCAN are bound too weakly by 0.4 eV for each Pr, 0.25 for Nd and 0.1 for Sm, and too strongly by up to 0.1 for Tb to Er and 0.2 for Tm. Gd's and Lu's, with 4f in the valence, are 0.15 and 0.2 too weak on that scale. The steps are smaller in alloys. The energy above competing phases mostly cancels these steps. A frozen 4f shell overstates the lanthanides' contraction. In our r²SCAN tests against measured cells, insulators' volumes were typically 2% too large with Pr or Nd and 1 to 2% too small with Dy to Tm, against 0.5% too large with Y, La or Lu.", "The dispersion term of r²SCAN+D4 can change abruptly with an atom's number of neighbours. As we scaled measured crystals' cells, this put steps of up to 12 meV per atom in the energies of some with Ni. We didn't check this crystal or its elements' references for such a step. One could make its cell and energy wrong."], "values": {"volume_Å3_per_atom": 22.02, "density_g_per_cm3": 7.53, "formation_energy_eV_per_atom": -0.216, "band_gap_eV": 0.0, "magnetic_order_without_4f_moments": "none"}, "structure": {"cell": {"a": 3.837, "b": 10.625, "c": 4.321}, "sites": [["Pr", "4c", 0, 0.1372, 0.25], ["Ni", "4c", 0, 0.4308, 0.25]], "relaxed_in": "r²SCAN+D4", "starting_structure": "a measured one from the Crystallography Open Database", "before_relaxation": {"space_group": "Cmcm", "cell": {"a": 3.831, "b": 10.543, "c": 4.369}, "sites": [["Pr", "4c", 0, 0.1382, 0.25], ["Ni", "4c", 0, 0.4276, 0.25]]}}, "measured": ["Measured at an unlisted temperature: a = 3.831 Å, b = 10.543 Å and c = 4.369 Å (Physical Review B 68, 134452, 2003; COD 1534001). The relaxed volume is 0.2% smaller. In the measured cell, the relaxed fractional coordinates put every atom within 0.04 Å of its measured place."], "notes_on_the_results": {"notes": ["Relaxed PrNi: space group Cmcm, 4 atoms in the primitive cell, 22.02 Å³ per atom, 7.53 g/cm³", "Neighbours: Pr has 7 Ni (2 at 2.91, 4 at 2.98 and 1 at 3.12 Å) and 8 Pr (2 at 3.63, 4 at 3.75 and 2 at 3.84 Å). Ni has 2 Ni at 2.61 Å (112° apart) and 7 Pr (2 at 2.91, 4 at 2.98 and 1 at 3.12 Å).", "Formation energy: −0.216 eV per atom, from double hcp Pr (space group P6_3/mmc) and ferromagnetic fcc Ni (space group Fm-3m).", "Magnetism: no moments. No lower state came from starting with parallel or opposed spins. Pr's 4f moment is left out, since its 4f electrons are held in the core.", "Band gap (r²SCAN+D4): none, so it is a metal. The density of states at the Fermi level, averaged over about 0.1 eV, is 0.76 per eV per atom."]}, "run_times": {"this_calculation": ["Our DFT code, r²SCAN+D4 single point, 11 runs: from 5 s (4 atoms, 420 k-points, light settings) to 16 s (8 atoms, 192 k-points, spin-polarised, light settings) on 4 vCPUs (AMD EPYC), summing to 1.7 min.", "Our DFT code, r²SCAN+D4 relaxation (4 atoms, 480 k-points, 6 steps): 10 s on 4 vCPUs (AMD EPYC).", "Our DFT code, r²SCAN+D4 relaxation (4 atoms, 2,352 k-points, 7 steps): 25 s on 16 vCPUs (AMD EPYC).", "Our DFT code, r²SCAN+D4 single point with band energies (4 atoms, 480 k-points, bands at 418 k-points): 10 s on 4 vCPUs (AMD EPYC).", "Together these used 15 vCPU-minutes."]}}